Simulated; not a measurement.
{"formula": "Mg4Rh2CuAu", "space_group": "R-3m", "property": "relaxed structure and formation energy", "method": {"name": "r²SCAN", "program": "dft", "known_error": "On alloys and other crystals with few anions or none in our tests, it missed measured formation enthalpies by 0.05 eV per atom and volumes by 1.5% on average. Its competing phases and elements may have used any of our builds. Put on one zero, their energies agreed within 0.13 meV per atom in nine of ten, but about one magnetic run in fifty ended in another state."}, "notes": ["A learned potential took the relaxation's first steps, and DFT finished it. No distortion of lower symmetry was looked for, except any that an order of spins or orbitals brings, so the crystal may be unstable against one.", "The values with spin–orbit coupling rest on a further run, with no atom moved. All the others leave it out.", "The hull is built from a list of measured and predicted phases of these elements, in the same method. Most of those were relaxed by a learned potential and then loosely by DFT, which in a few left the potential's cell as it was.", "In our tests the cohesive energies of 22 transition metals missed by 0.4 eV per atom on average, and a compound carries its elements' errors in proportion.", "The states at the Fermi level are averaged over about 0.1 eV.", "A label such as Mg1 counts that element's sites, in the structure's order.", "The formation energy is relative to hcp Mg, fcc Rh, fcc Cu and fcc Au.", "Our list of phases has no other structure of this formula, so none was compared."], "caution": "Some of these results are doubtful; see the notes after them.", "values": {"formation_energy_eV_per_atom": -0.433, "energy_above_hull_meV_per_atom": 36, "cohesive_energy_eV_per_atom": 3.56, "band_gap_eV": 0.0, "states_at_fermi_level_per_eV_per_atom": 0.43, "unenhanced_sommerfeld_coefficient_mJ_per_K2_per_mol_of_atoms": 1.0, "density_g_per_cm3": 7.63, "volume_Å3_per_atom": 15.33, "magnetic_order": "none", "formation_energy_with_spin_orbit_eV_per_atom": -0.437, "band_gap_with_spin_orbit_eV": 0.0, "states_at_fermi_level_with_spin_orbit_per_eV_per_atom": 0.43, "dimensions_of_bonding": 3, "is_polar": false, "nearest_neighbours_Å": {"Mg–Rh": 2.66, "Mg–Cu": 2.67, "Mg–Au": 2.73}, "neighbours": {"Mg1": "1 Cu at 2.67 Å, 4 Rh (3 at 2.70 and 1 at 2.77 Å), 3 Au at 2.73 Å and 6 Mg (3 at 3.13 and 3 at 3.18 Å)", "Mg2": "4 Rh (1 at 2.66 and 3 at 2.72 Å), 3 Cu at 2.70 Å, 1 Au at 2.75 Å and 6 Mg (3 at 3.09 and 3 at 3.13 Å)", "Rh": "8 Mg at 2.66 to 2.77 Å, 3 Cu at 3.12 Å and 3 Au at 3.14 Å", "Cu": "8 Mg (2 at 2.67 and 6 at 2.70 Å) and 6 Rh at 3.12 Å", "Au": "8 Mg (6 at 2.73 and 2 at 2.75 Å) and 6 Rh at 3.14 Å"}, "lowest_mixture_of_other_formulas": [{"formula": "Mg3Rh2Au", "space_group": "Cmmm", "share_of_atoms": 0.656, "formation_energy_eV_per_atom": -0.576, "structure_is_from": "Alexandria"}, {"formula": "MgCu2", "space_group": "Fd-3m", "share_of_atoms": 0.188, "formation_energy_eV_per_atom": -0.126, "structure_is_from": "the Materials Project"}, {"formula": "Mg2Rh", "space_group": "I4/mmm", "share_of_atoms": 0.094, "formation_energy_eV_per_atom": -0.429, "structure_is_from": "the Materials Project"}, {"formula": "Mg3Au", "space_group": "P6_3cm", "share_of_atoms": 0.062, "formation_energy_eV_per_atom": -0.434, "structure_is_from": "the Materials Project"}], "energy_above_that_mixture_meV_per_atom": 36}, "structure": {"cell": {"a": 4.425, "c": 21.698}, "sites": [["Mg", "6c", 0, 0, 0.1229], ["Mg", "6c", 0, 0, 0.3732], ["Rh", "6c", 0, 0, 0.2505], ["Cu", "3a", 0, 0, 0], ["Au", "3b", 0, 0, 0.5]], "relaxed_in": "r²SCAN", "before_relaxation": {"source": "a calculated one from the Alexandria database", "space_group": "R-3m", "cell": {"a": 4.476, "c": 21.954}, "sites": [["Mg", "6c", 0, 0, 0.123], ["Mg", "6c", 0, 0, 0.373], ["Rh", "6c", 0, 0, 0.2506], ["Cu", "3a", 0, 0, 0], ["Au", "3b", 0, 0, 0.5]]}}, "notes_on_the_results": {"notes": ["In a separate calculation of its elastic constants at 0 K, a strain lowered the structure's energy, so it came out mechanically unstable. These values are for it undistorted.", "No lower state came from starting with parallel or opposed spins."]}, "run_times": {"relaxation_and_ground_state": ["The learned potential PET-MAD, first guess at the structure, which DFT may not use (8 atoms): 20 s on 4 vCPUs (AMD EPYC).", "r²SCAN single point, 9 runs: from 8 s (8 atoms, 256 k-points, light settings) to 22 s (16 atoms, 128 k-points, spin-polarised, light settings) on 4 vCPUs (AMD EPYC), summing to 2.2 min.", "r²SCAN single point, 2 runs (16 atoms, 128 k-points, spin-polarised, light settings): 18 s each on 16 vCPUs (AMD EPYC).", "r²SCAN relaxation (8 atoms, 338 k-points, 5 steps): 18 s on 4 vCPUs (AMD EPYC).", "r²SCAN relaxation (8 atoms, 864 k-points, 4 steps): 12 s on 16 vCPUs (AMD EPYC).", "r²SCAN single point with band energies (8 atoms, 392 k-points, bands at 180 k-points): 22 s on 4 vCPUs (AMD EPYC).", "r²SCAN single point with density of states (8 atoms, 196 k-points, 1,568-point k-mesh for the density of states): 16 s on 4 vCPUs (AMD EPYC).", "r²SCAN+SOC single point with density of states (8 atoms, 196 k-points, 1,568-point k-mesh for the density of states): 18 s on 16 vCPUs (AMD EPYC).", "Together these used 32 vCPU-minutes."]}}